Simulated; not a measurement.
{"formula": "Ti(SO4)2", "space_group": "R3", "property": "band gap under pressure", "method": {"name": "r²SCAN, from cells of slightly less and more volume with the shape and atoms relaxed, at 0 K", "program": "dft", "known_error": "In our tests of r²SCAN on nine mostly stiff crystals without moments, the gap's dE/d ln V was on average 1.0 eV from the measured one and its dE/dP 7 meV per GPa, though a soft crystal's error per GPa can be many times that."}, "notes": ["The remaining notes are on the crystal's structure and ground state.", "The gap in r²SCAN is typically 20 to 30% too narrow, by our tests."], "caution": "Some of these results are doubtful; see the notes after them.", "values": {"gap_slope_with_pressure_meV_per_GPa": null, "gap_slope_with_log_volume_eV": null, "least_direct_gap_slope_with_log_volume_eV": null, "hydrostatic_bulk_modulus_GPa": null}, "structure": {"cell": {"a": 8.244, "c": 22.873}, "sites": [["Ti", "3a", 0, 0, 0], ["Ti", "3a", 0, 0, 0.1995], ["Ti", "3a", 0, 0, 0.5015], ["S", "9b", 0.0056, 0.2969, 0.1027], ["S", "9b", 0.0532, 0.6666, 0.2694], ["O", "9b", 0.0341, 0.2103, 0.0486], ["O", "9b", 0.0421, 0.8291, 0.2441], ["O", "9b", 0.0787, 0.8602, 0.5539], ["O", "9b", 0.1491, 0.6715, 0.6147], ["O", "9b", 0.1522, 0.4447, 0.4281], ["O", "9b", 0.1689, 0.7233, 0.3194], ["O", "9b", 0.1857, 0.4518, 0.8153], ["O", "9b", 0.2016, 0.4422, 0.1217]], "relaxed_in": "r²SCAN", "starting_structure": "a calculated one from the Materials Project"}, "ground_state": {"method": "r²SCAN", "program": "dft", "energy_above_hull_meV_per_atom": 22, "band_gap_eV": 2.75, "magnetic_order": "none"}, "notes_on_the_results": {"notes": ["Under pressure the structure rearranges, with atoms moving by up to 0.13 Å, so the numbers that follow may be far off, and don't count as results. With 2% less and more volume (steps of 0.02 in ln V), and the shape and atoms relaxed, the pressure changes by +0.35 and −0.36 GPa, which is a bulk modulus of 17.7 GPa. Each 1% of volume changes a by 0.18% and c by 0.64%. The r²SCAN gap changes by +1 meV when squeezed and by −12 meV when stretched. Those make no single slope. The squeezed side alone gives a dE/d ln V of −0.05 eV and the stretched side −0.61, and neither counts as a result. The least direct gap changes by +3 meV when squeezed and by −15 meV when stretched. Those make no single slope. The squeezed side alone gives a dE/d ln V of −0.13 eV and the stretched side −0.73, and neither counts as a result.", "Its elastic constants didn't settle whether the structure is mechanically stable, and these results are for it with its symmetry kept.", "The remaining notes are on the crystal's structure and ground state.", "The crystal lies 22 meV per atom above another structure of this formula, one from our own calculations in space group P-3."]}, "run_times": {"this_property": ["r²SCAN relaxation in a fixed cell, 7 runs (33 atoms, 98 k-points): from 27 s (6 steps) to 2.0 min (9 steps) on 16 vCPUs, summing to 7.6 min.", "r²SCAN single point with band energies, 3 runs (33 atoms, 25 k-points, bands at 32 k-points): 22 to 25 s each on 16 vCPUs (Intel Xeon), summing to 71 s.", "Together these used 2.4 vCPU-hours."]}}